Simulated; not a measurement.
{"formula": "MgFe2SnO6", "space_group": "R3", "property": "electric field gradients and quadrupole couplings", "method": {"name": "r²SCAN+U (U = 2.5 eV on Fe)", "program": "dft", "known_error": "In our tests on 74 crystals, none a known magnet or with a U, 83 quadrupole couplings lay typically 10% from the measured ones, but small ones can be far off, and in four salts with nearly degenerate d orbitals Fe's Mössbauer splittings were mostly 1.6 to 3 times too large."}, "notes": ["The gradients are for atoms at rest. Vzz is the tensor's principal value of largest size. A coupling is the size of eQVzz/h, for the isotope's tabulated quadrupole moment Q (Stone, IAEA, INDC(NDS)-0833, 2021). A site's number counts its element's sites in the structure's order.", "Spin–orbit coupling is left out, which can move the gradients at and beside Sn. In our tests it moved some heavy elements' by next to nothing, and Bi's in Bi₂Se₃ by over half.", "The gradients are those of the magnetic state, whose order, uneven filling of the orbitals or slight distortion can give a site a gradient or an asymmetry that the structure's symmetry forbids. Where it makes a site's atoms differ, the largest is given. An NQR line leaves out the hyperfine field of that order, which would split it.", "The remaining notes are on the crystal's structure and ground state.", "In our tests on oxides, the gap in r²SCAN with a U missed measured ones by 0.5 eV on average, and was about as often too wide as too narrow.", "r²SCAN+U can choose the wrong magnetic order, or give one to a crystal that really has none."], "structure": {"cell": {"a": 5.162, "c": 13.922}, "sites": [["Mg", "3a", 0, 0, 0], ["Fe", "3a", 0, 0, 0.2113], ["Fe", "3a", 0, 0, 0.7095], ["Sn", "3a", 0, 0, 0.5016], ["O", "9b", 0.034, 0.3579, 0.7722], ["O", "9b", 0.0405, 0.6811, 0.2716]], "relaxed_in": "r²SCAN+U (U = 2.5 eV on Fe)", "starting_structure": "a calculated one from the Alexandria database"}, "values": {"sites": {"Mg": {"Vzz_1e21_V_per_m2": 0.53, "asymmetry": 0.0, "Vzz_axis": "along c", "isotope": "25Mg", "quadrupole_coupling_size_MHz": 2.55, "highest_NQR_line_MHz": 0.766}, "Fe1": {"Vzz_1e21_V_per_m2": 3.22, "asymmetry": 0.0}, "Fe2": {"Vzz_1e21_V_per_m2": 1.73, "asymmetry": 0.0}, "Sn": {"Vzz_1e21_V_per_m2": 3.17, "asymmetry": 0.0}, "O1": {"Vzz_1e21_V_per_m2": -6.2, "asymmetry": 0.67, "isotope": "17O", "quadrupole_coupling_size_MHz": 3.83, "highest_NQR_line_MHz": 1.07}, "O2": {"Vzz_1e21_V_per_m2": -4.34, "asymmetry": 0.3, "isotope": "17O", "quadrupole_coupling_size_MHz": 2.69, "highest_NQR_line_MHz": 0.793}}}, "ground_state": {"method": "r²SCAN+U", "program": "dft", "energy_above_hull_meV_per_atom": 36, "magnetic_order": "ferrimagnetic"}, "notes_on_the_results": {"notes": ["The remaining notes are on the crystal's structure and ground state.", "Its opposed Fe moments are equal, as in an antiferromagnet, and it counts as ferrimagnetic only because no symmetry relates their sites."]}, "run_times": {"this_property": ["r²SCAN+U single point with electric field gradients (10 atoms, 7×7×7 k-mesh, spin-polarised): 39 s on 4 vCPUs (AMD EPYC)."]}}